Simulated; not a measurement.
{"formula": "Y2AgSi2", "space_group": "C2/m", "property": "magnetic moments under pressure", "method": {"name": "r²SCAN, from cells of slightly less and more volume with the shape and atoms relaxed, at 0 K", "program": "dft", "known_error": "In our tests of r²SCAN on three strongly magnetic metals, the net moment's fall with pressure was within 12% of the measured one in two of them, but three times too small in YFe₂, and in 29 crystals whose d ln m/d ln V was 1 or more, another meta-GGA found no magnetic order in half, and typically differed by a factor of two in the rest."}, "caution": "The crystal's structure or ground state is in some doubt; see the notes after the results.", "values": {"log_moment_slope_with_log_volume": 0.37, "hydrostatic_bulk_modulus_GPa": 92.9}, "structure": {"cell": {"a": 10.847, "b": 4.264, "c": 10.201, "beta": 118.37}, "sites": [["Y", "4i", 0.0032, 0, 0.1815], ["Y", "4i", 0.1883, 0, 0.6001], ["Ag", "4i", 0.2752, 0, 0.1348], ["Si", "4i", 0.375, 0, 0.9316], ["Si", "4i", 0.483, 0, 0.6101]], "relaxed_in": "r²SCAN", "starting_structure": "a calculated one from the Alexandria database"}, "ground_state": {"method": "r²SCAN", "program": "dft", "energy_above_hull_meV_per_atom": 40, "magnetic_order": "antiferromagnetic"}, "notes_on_the_results": {"notes": ["With 2% less and more volume (steps of 0.02 in ln V), and the shape and atoms relaxed, in the same magnetic order, the pressure changes by +1.94 and −1.78 GPa, which is a bulk modulus of 92.9 GPa. Each 1% of volume changes a by 0.40%, b by 0.28% and c by 0.35%, and the angles too.", "The integral of the spin density's size, which is 0.14 μB per atom, changes by −0.73% when squeezed and by +0.73% when stretched, so d ln m/d ln V is 0.37.", "The remaining notes are on the crystal's structure and ground state.", "DFT often gives a metal weak moments that the real one lacks, so this one's may not be real."]}, "run_times": {"this_property": ["r²SCAN relaxation in a fixed cell, 7 runs (20 atoms, 240 k-points, spin-polarised): from 38 s (4 steps) to 67 s (3 steps) on 16 vCPUs, summing to 5.8 min."]}}